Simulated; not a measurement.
{"formula": "V4W3Al", "space_group": "Pmmm", "property": "orbital make-up of the electronic states", "method": {"name": "r²SCAN, with Löwdin's projections of the states", "program": "our DFT code", "known_error": "In our tests on 61 crystals, our DFT code and VASP agreed within 0.05 eV on a centre and 1 point on a share nine times in ten, but another choice of orbitals often changes a share by 10 to 60% of itself, and typically moves a centre by 0.1 eV, or by 0.3 for an early metal's d and 0.7 for a metal's p."}, "notes": ["Our DFT code projects the states on free atoms' orbitals, made orthogonal by Löwdin's method, and our own script averages over energy, so counts and shares are approximate.", "A shell's centre is the mean energy of the middle 80% of its filled states, over all its element's atoms, and its marks are the means around their 10% and 90% points. Its count includes its share of the bonds, so a formally empty shell has one too.", "Energies are from the Fermi level, and states are counted down to −17 eV. A shell may have gaps between its marks, so its centre is a mean and needn't be a level. Weight in a distant band can pull a mark far out, and the centre too.", "Densities of states are of both spins, and are converged to about 5%, except beside narrow peaks and in dips. Those at the Fermi level are averaged over about 0.1 eV, so beside a steep edge they take in its tail.", "The rest of the states lies in shells that aren't named, such as most elements' outer s, or in no orbital, as between the atoms. Most metals' empty p shells aren't projected on, so their neighbours' counts and shares take in part of that weight.", "These states are calculated without spin–orbit coupling, which would split W 5d."], "caution": "The crystal's structure or ground state is in some doubt; see the notes after the results.", "structure": {"cell": {"a": 3.106, "b": 4.284, "c": 8.651}, "sites": [["V", "1a", 0, 0, 0], ["V", "1c", 0, 0, 0.5], ["V", "2r", 0, 0.5, 0.246], ["W", "1f", 0.5, 0.5, 0], ["W", "2s", 0.5, 0, 0.2578], ["Al", "1h", 0.5, 0.5, 0.5]], "relaxed_in": "r²SCAN", "starting_structure": "a calculated one from the Alexandria database"}, "values": {"filled_shells": {"V 3d": {"electrons_per_atom": 3.9, "centre_eV": -1.72, "lower_mark_eV": -3.8, "upper_mark_eV": -0.4}, "W 5d": {"electrons_per_atom": 5.1, "centre_eV": -2.25, "lower_mark_eV": -4.1, "upper_mark_eV": -0.7}, "Al 3p": {"electrons_per_atom": 2.5, "centre_eV": -3.02, "lower_mark_eV": -5.9, "upper_mark_eV": -0.8}}, "states_at_the_fermi_level_per_eV_per_atom": 0.62, "mean_states_per_eV_per_atom_in_ranges_from_the_fermi_level": {"−1.5 to 0 eV": 1.2, "−0.3 to 0 eV": 0.77, "0 to 0.3 eV": 0.6, "0 to 1.5 eV": 0.66}, "shares_at_the_fermi_level_percent": {"V 3d": 59, "W 5d": 21, "Al 3p": 5, "the rest": 15}, "states_at_the_fermi_level_per_eV_per_atom_of_its_element": {"V 3d": 0.74, "W 5d": 0.36, "Al 3p": 0.23}}, "ground_state": {"method": "r²SCAN", "program": "our DFT code", "energy_above_hull_meV_per_atom": 51, "magnetic_order": "antiferromagnetic", "kind_of_order_is_decided_in_this_method": false}, "notes_on_the_results": {"notes": ["Within 1.5 eV of the Fermi level the density of states, per eV and atom and averaged over about 0.1 eV, is highest (1.44) at −1.30 eV. It stays above half of that from −2.43 to −0.08 eV, which reaches beyond those 1.5 eV. Within 1.5 eV of the Fermi level it is lowest (0.35) at +1.35 eV.", "The remaining notes are on the crystal's structure and ground state.", "The magnetic order is undecided, since the lowest states are too close to rank with confidence. Only some starts reach its moments, and DFT often gives such a metal moments that the real one lacks, so this one's may not be real."]}, "run_times": {"this_property": ["Our DFT code, r²SCAN single point with density of states (16 atoms, 288 k-points, 1,815-point k-mesh for the density of states, spin-polarised): 88 s on 16 vCPUs (AMD EPYC)."]}}